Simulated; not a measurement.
{"formula": "MnSi", "space_group": "P2_13", "property": "relaxed structure and ground state", "method": {"name": "PBEsol", "program": "dft", "in_general": "The crystal is relaxed with density functional theory in a plane-wave PAW code, using PBEsol, a GGA functional, with spin. DFT starts from a learned potential's guess (PET-MAD or PET-OMat) where that lies near the starting structure, and from the starting structure too where the guess goes far. A few collinear magnetic orders are tried wherever a moment survives, and the relaxation keeps the starting symmetry unless such an order lowers it. All this is at 0 K, for perfectly ordered crystals, without zero-point energy, spin–orbit coupling, a Hubbard U or long-range dispersion forces."}, "structure": {"cell": {"a": 4.47}, "sites": [["Mn", "4a", 0.1129, 0.1129, 0.1129], ["Si", "4a", 0.4046, 0.4046, 0.4046]], "relaxed_in": "PBEsol", "starting_structure": "a measured one from the Crystallography Open Database", "before_relaxation": {"space_group": "P2_13", "cell": {"a": 4.556}, "sites": [["Mn", "4a", 0.1119, 0.1119, 0.1119], ["Si", "4a", 0.4038, 0.4038, 0.4038]]}}, "values": {"volume_Å3_per_atom": 11.17, "density_g_per_cm3": 6.17, "formation_energy_eV_per_atom": -0.527, "band_gap_eV": 0.0, "magnetic_order": "ferromagnetic", "net_spin_moment_μB_per_formula_unit": 0.91, "largest_atomic_spin_moment_μB": 0.91}, "measured": ["Measured at an unlisted temperature: a = 4.556 Å (Jørgensen and Rasmussen, Powder Diffraction, 1991; COD 9013972). The relaxed volume is 5.6% smaller. In the measured cell, the relaxed fractional coordinates put every atom within 0.01 Å of its measured place."], "notes_on_the_results": {"notes": ["Relaxed MnSi: space group P2_13, 8 atoms in the primitive cell, 11.17 Å³ per atom, 6.17 g/cm³", "Neighbours: Mn has 7 Si (1 at 2.26, 3 at 2.35 and 3 at 2.50 Å) and 6 Mn at 2.74 Å. Si has 7 Mn (1 at 2.26, 3 at 2.35 and 3 at 2.50 Å). The shortest Si–Si distance is 2.76 Å.", "Formation energy: −0.527 eV per atom, from α-Mn (space group I-43m, taken as ferrimagnetic, unlike the real metal) and Si (space group Fd-3m).", "Magnetism: ferromagnetic, with a net moment of 0.91 μB per formula unit (μ₀M = 0.476 T). The moments within atomic spheres, whose radii are about 0.4 of each atom's shortest bond and so grow with it, are Mn 0.91, Si −0.03 μB.", "This is the lowest state found from 14 collinear starts. On the structure relaxed from parallel spins, rougher runs with fewer k-points give the states these energies in meV per Mn, by the share of Mn–Mn pairs that are opposed: parallel, 0; 1/3 at 2.74 Å, 2/3 at 4.07 Å and 2/3 at 4.30 Å (0.7 μB on Mn), +21; 1/3 at 2.74 Å, 1/3 at 4.07 Å and 2/3 at 4.30 Å (0.4 to 0.9 μB on Mn), +23; 1/3 at 2.74 Å, 2/3 at 4.07 Å and 1/3 at 4.30 Å (0.5 to 0.8 μB on Mn), +24. With each relaxed and with the full k-points, the best other state lies 20 meV per Mn higher. The list leaves out further states, from +25 up.", "Band gap (PBEsol): none, so it is a metal. The density of states at the Fermi level, averaged over about 0.1 eV, is 0.69 per eV per atom. Its spin polarisation is 32%, in favour of the minority spin. It isn't a half-metal: the majority spin has a gap of 0.24 eV, but the Fermi level lies 0.08 eV below it."]}, "run_times": {"this_calculation": ["PBEsol single point, 8 runs: from 2 s (8 atoms, 432 k-points, light settings) to 55 s (8 atoms, 432 k-points, spin-polarised, light settings) on 4 vCPUs, summing to 3.4 min.", "PBEsol single point, 10 runs (16 atoms, spin-polarised): from 10 s to 3.9 min (both of those: 216 k-points, light settings) on 16 vCPUs, summing to 8.0 min.", "PBEsol relaxation (8 atoms, 432 k-points, spin-polarised, 5 steps): 28 s on 4 vCPUs (AMD EPYC).", "PBEsol relaxation (16 atoms, 216 k-points, spin-polarised, 5 steps): 42 s on 16 vCPUs (AMD EPYC).", "PBEsol single point with band energies, 2 runs (8 atoms, 1,024 k-points, spin-polarised): 37 s (bands at 162 k-points) and 39 s (bands at 34 k-points) on 4 vCPUs.", "Together these used 2.6 vCPU-hours."]}}